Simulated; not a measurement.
{"formula": "Ba4SrAu2O8", "space_group": "I4/mmm", "property": "Seebeck coefficient against doping and temperature", "of": {"carriers": "holes"}, "method": {"name": "Boltzmann equation at a constant relaxation time, on r²SCAN's bands with spin–orbit coupling", "program": "The DFT code and BoltzTraP2 26.3.1", "known_error": "In our only tests with gaps over 1 eV in r²SCAN, on three oxides and TiCoSb, whose gaps reach 2.2 eV, it fell short of all 14 measured coefficients, typically by a third."}, "notes": ["BoltzTraP2 interpolated the bands from 76 k-points that symmetry leaves distinct, and misses further points near the edges by about 1 meV.", "Each mass is that of one parabolic band with as many holes and the same conductivity or Seebeck coefficient.", "The values without an axis are for grains of all orientations side by side.", "While one sign of carrier conducts, the coefficient depends on how the relaxation time changes with energy, and not on its length. The second set of values has scattering in proportion to the density of states, which in doped crystals missed measurements by more, nearly always falling short, and sometimes had the wrong sign.", "Doping only moves the Fermi level in the static crystal's bands, which is crude at 10²¹ per cm³. Phonon drag and polarons are left out, and whether the crystal can be so doped or so heated isn't calculated.", "The remaining notes are on the crystal's structure and ground state.", "In our tests on compounds of Rh, Ir, Pd, Pt or Au with oxygen or a halogen, the gap in r²SCAN was typically 30 to 50% narrower than HSE06's, which may itself be too wide."], "caution": "Some of these results are doubtful; see the notes after them.", "structure": {"cell": {"a": 8.555, "c": 6.987}, "sites": [["Ba", "8h", 0.2773, 0.2773, 0], ["Sr", "2a", 0, 0, 0], ["Au", "4d", 0, 0.5, 0.25], ["O", "16n", 0, 0.2614, 0.231]], "relaxed_in": "r²SCAN", "starting_structure": "a calculated one, made by putting other elements into a structure from the Materials Project or the Crystallography Open Database and relaxing it with the learned potential PET-OMat"}, "values": {"net_doping_per_cm3": [1e+18, 1e+19, 1e+20, 1e+21], "seebeck_coefficient_microvolt_per_K": {"300 K": [630, 432, 242, 94], "600 K": [732, 534, 338, 158], "900 K": [783, 586, 388, 198]}, "seebeck_coefficient_with_scattering_by_density_of_states_microvolt_per_K": {"300 K": [562, 365, 176, 38], "600 K": [656, 458, 262, 86], "900 K": [708, 515, 318, 130]}, "seebeck_coefficient_by_axis_microvolt_per_K": {"a": {"300 K": [640, 442, 251, 102], "600 K": [744, 546, 349, 168], "900 K": [792, 594, 397, 204]}, "c": {"300 K": [615, 418, 228, 78], "600 K": [711, 513, 317, 137], "900 K": [766, 568, 370, 182]}}, "conductivity_over_relaxation_time_1e18_per_ohm_m_s": {"300 K": [0.012, 0.12, 1.2, 11], "600 K": [0.0099, 0.099, 0.98, 8.8], "900 K": [0.0077, 0.077, 0.77, 6.9]}, "conductivity_over_relaxation_time_by_axis_1e18_per_ohm_m_s": {"a": {"300 K": [0.01, 0.1, 1.1, 10], "600 K": [0.0097, 0.097, 0.96, 9.0], "900 K": [0.0079, 0.079, 0.78, 7.2]}, "c": {"300 K": [0.014, 0.14, 1.4, 11], "600 K": [0.011, 0.1, 1.0, 8.3], "900 K": [0.0074, 0.074, 0.73, 6.3]}}, "undoped_seebeck_coefficient_microvolt_per_K": {"900 K": -589}, "undoped_seebeck_coefficient_with_scattering_by_density_of_states_microvolt_per_K": {"900 K": -876}, "undoped_seebeck_coefficient_by_axis_microvolt_per_K": {"a": {"900 K": -694}, "c": {"900 K": 278}}, "undoped_conductivity_over_relaxation_time_1e18_per_ohm_m_s": {"900 K": 0.00041}, "undoped_conductivity_over_relaxation_time_by_axis_1e18_per_ohm_m_s": {"a": {"900 K": 0.00055}, "c": {"900 K": 0.00013}}, "undoped_carriers_of_each_sign_per_cm3": {"900 K": 1.1e+16}, "fermi_level_below_the_valence_band_top_eV": {"300 K": [-0.12, -0.06, 0.0, 0.11], "600 K": [-0.31, -0.19, -0.07, 0.08], "900 K": [-0.53, -0.35, -0.17, 0.03]}, "conductivity_mass_in_electron_masses": {"300 K": [2.4, 2.4, 2.4, 2.7], "600 K": [2.8, 2.8, 2.9, 3.2], "900 K": [3.6, 3.6, 3.7, 4.1]}, "seebeck_mass_in_electron_masses": {"300 K": [2.9, 2.9, 2.9, 3.3], "600 K": [3.2, 3.2, 3.2, 3.3], "900 K": [3.2, 3.2, 3.2, 3.1]}, "highest_power_factor_over_relaxation_time_1e10_W_per_m_K2_s": {"300 K": 9.5, "600 K": 22, "900 K": 27}, "doping_at_that_power_factor_per_cm3": {"300 K": 6e+20, "600 K": 1e+21, "900 K": 1e+21}, "seebeck_coefficient_at_that_power_factor_microvolt_per_K": {"300 K": 117, "600 K": 161, "900 K": 198}, "gap_of_these_bands_eV": 1.62}, "ground_state": {"method": "r²SCAN", "program": "dft", "energy_above_hull_meV_per_atom": 37, "magnetic_order": "none"}, "notes_on_the_results": {"notes": ["The bands have a gap of 1.62 eV, against a gap of 1.59 eV without spin–orbit coupling.", "Within 0.3 eV of their top, the valence bands have maxima at the zone-boundary point k = (1, 0, 0) (one valley) and at the zone-boundary point k = (1, 0, 0) (one valley, 0.04 eV lower). Here k is in the reciprocal axes of the conventional cell. Valleys with a barrier of under 15 meV between them count as one.", "The undoped values hang on the gap, and the coefficient above all on the assumption that electrons and holes have the same relaxation time. At 900 K they hold only for a perfect crystal, since a real one's defects can outnumber so few carriers. At 900 K the coefficient can be tens of μV/K off, since the sums count no state over 18 kT from the Fermi level. At 300 and 600 K the gap is too wide for the sums to give them.", "The highest power factor is sought among the dopings of 10¹⁷ to 10²¹ per cm³ that give the coefficient the carriers' own sign, and leave the Fermi level within 0.5 eV of the gap. At 900 K it is still rising at one of those limits."]}, "run_times": {"this_property": ["r²SCAN+SOC single point with band energies, 3 runs (15 atoms, 32 k-points): from 11 s (bands at 30 k-points) to 19 s (bands at 23 k-points) on 16 vCPUs, summing to 47 s.", "BoltzTraP2, band interpolation and Boltzmann transport (15 atoms, 12 bands, 76 irreducible k-points): 5 s on 4 vCPUs (AMD EPYC).", "BoltzTraP2, band interpolation and search for valleys (15 atoms, 12 bands, 76 irreducible k-points): 2 s on 4 vCPUs (AMD EPYC).", "Together these used 13 vCPU-minutes."]}}